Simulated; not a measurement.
{"formula": "Sr2MnPtO6", "space_group": "I4/m", "property": "plasma frequency and Fermi velocity", "method": {"name": "r²SCAN+U (U = 1.7 eV on Mn)", "program": "The DFT code and BoltzTraP2 26.3.1", "known_error": "In our tests on 28 metals, its plasma frequencies missed the measured ones by 13% in the median and were mostly too high, most of all in the magnets Fe and FeSn, at 1.7 and 2.6 times the measured."}, "notes": ["BoltzTraP2 interpolated the bands from 242 irreducible k-points. The sums over the Fermi surface are at 300 K, without spin–orbit coupling. The plasma frequency is Drude's, unscreened. All electrons are taken to have one mean free path λ, which isn't calculated. Correlations that make electrons heavier are left out.", "These figures depend on the U, and this method can leave a real Mott insulator metallic.", "These are the figures of the magnetic order that is given, and can change much with that order.", "The remaining notes are on the crystal's structure and ground state.", "r²SCAN+U can choose the wrong magnetic order, or give one to a crystal that really has none."], "caution": "Some of these results are doubtful; see the notes after them.", "structure": {"cell": {"a": 5.433, "c": 8.023}, "sites": [["Sr", "4d", 0, 0.5, 0.25], ["Mn", "2a", 0, 0, 0], ["Pt", "2b", 0, 0, 0.5], ["O", "4e", 0, 0, 0.2469], ["O", "8h", 0.1943, 0.2934, 0]], "relaxed_in": "r²SCAN+U (U = 1.7 eV on Mn)", "starting_structure": "a calculated one from the Alexandria database"}, "values": {"plasma_frequency_eV": 2.35, "rms_fermi_velocity_1e5_m_per_s": 2.99, "resistivity_times_mean_free_path_1e-16_ohm_m2": 33.6, "lowest_plasma_frequency_eV": 1.09, "highest_plasma_frequency_eV": 3.77, "resistivity_times_mean_free_path_along_best_axis_1e-16_ohm_m2": 15.6, "resistivity_times_mean_free_path_along_worst_axis_1e-16_ohm_m2": 80.1, "spin_polarisation_of_current_percent": 61}, "ground_state": {"method": "r²SCAN+U", "program": "dft", "energy_above_hull_meV_per_atom": 68, "magnetic_order": "ferromagnetic", "kind_of_order_is_decided_in_this_method": false}, "notes_on_the_results": {"notes": ["The plasma frequency is 1.09 eV in the ab plane and 3.77 along c, with a root mean square of 2.35.", "The resistivity times λ is 80.1 × 10⁻¹⁶ Ω m² in the ab plane and 15.6 along c, with a harmonic mean of 33.6.", "The mean plasma frequency is 2.11 eV for the majority spin and 1.04 eV for the minority spin, which add in squares. In these sums the two spins have 0.10 and 0.18 states per eV and atom, with root-mean-square velocities of 4.43 and 1.66 × 10⁵ m/s. With one relaxation time, the current's spin polarisation is 61%, in favour of the majority spin.", "Its free electrons move almost only along one direction. Such a metal often opens a gap by a Peierls distortion, which needs a larger cell or less symmetry than the relaxation allows.", "The remaining notes are on the crystal's structure and ground state.", "The magnetic order is undecided, since the lowest states are too close to rank with confidence.", "The crystal comes out as a metal with its U, which suits insulators: a U favours moments, and an order of charges or orbitals that would open a gap can be missed."]}, "run_times": {"this_property": ["r²SCAN+U single point with band energies, 3 runs (10 atoms, 784 k-points, spin-polarised): from 19 s (bands at 87 k-points) to 57 s (bands at 242 k-points) on 16 vCPUs, summing to 1.7 min.", "BoltzTraP2, band interpolation and Boltzmann transport, 2 runs (10 atoms): 7 s (7 bands, 87 irreducible k-points) and 7 s (8 bands, 242 irreducible k-points) on 4 vCPUs (Intel Xeon).", "Together these used 28 vCPU-minutes."]}}